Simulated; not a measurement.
{"formula": "La2YPd4Sn3", "space_group": "P-4m2", "property": "Bader charges", "method": {"name": "r²SCAN, with Bader's analysis of the density", "program": "our DFT code", "known_error": "In our tests on over 100 crystals, our DFT code's and VASP's mean charges of an element differed by 0.01 e in the median, and by about 0.3 e at most, in perchlorates, where our DFT code's match a calculation with all the electrons."}, "notes": ["Sites are numbered by element in the order of the structure's list, and are given only where an element's atoms differ by 0.05 e or more.", "A Bader charge is not an oxidation state: in a salt it's usually smaller, and in an alloy it also counts how the atoms share the space.", "Our own script averages the atoms' charges, and gives any maximum of the density on a bond between two like atoms of a non-metal or metalloid to those atoms.", "Electrons between the atoms, as in an electride, count as an atom's unless the density has a maximum there.", "The values leave out spin–orbit coupling."], "structure": {"cell": {"a": 4.617, "c": 11.074}, "sites": [["La", "2g", 0, 0.5, 0.277], ["Y", "1a", 0, 0, 0], ["Pd", "1c", 0.5, 0.5, 0.5], ["Pd", "1d", 0, 0, 0.5], ["Pd", "2g", 0, 0.5, 0.8576], ["Sn", "1b", 0.5, 0.5, 0], ["Sn", "2g", 0, 0.5, 0.6228]], "relaxed_in": "r²SCAN", "starting_structure": "a calculated one from the Alexandria database"}, "values": {"mean_charges_e": {"La": 1.55, "Y": 1.58, "Pd": -1.08, "Sn": -0.13}, "charges_of_unlike_sites_e": {"Pd1": -0.84, "Pd2": -0.82, "Pd3": -1.33, "Sn1": -0.46, "Sn2": 0.04}, "mean_basin_volumes_Å3": {"La": 24.4, "Y": 16.7, "Pd": 24.3, "Sn": 24.4}}, "ground_state": {"method": "r²SCAN", "program": "our DFT code", "energy_above_hull_meV_per_atom": 65, "magnetic_order": "none"}, "run_times": {"this_property": ["Our DFT code, r²SCAN single point with Bader charges (10 atoms, 384 k-points): 46 s on 4 vCPUs (AMD EPYC)."]}}